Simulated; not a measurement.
{"formula": "MgGa2O4", "space_group": "Fd-3m", "property": "electronic permittivity and Born charges", "method": {"name": "HSE06 perturbation theory, with the ions held, on the structure from r²SCAN", "program": "dft", "known_error": "In our tests of HSE06 on 19 crystals without moments, the electronic permittivity was typically 2% from the measured one, and at worst 35% too low."}, "notes": ["The indices and the reflectance, at normal incidence, hold well below the gap and above the vibrations, and the polarisability is by Clausius and Mossotti's relation.", "Tensors have x along a and y in the plane of a and b, and a Born tensor is that of the atom at its site's listed position, with a row for each direction of the field.", "The structure's stability wasn't tested in HSE06.", "The remaining notes are on the crystal's structure and ground state.", "The gap in r²SCAN is typically 20 to 30% too narrow, by our tests."], "caution": "The crystal's structure or ground state is in some doubt; see the notes after the results.", "structure": {"origin_choice": 2, "cell": {"a": 8.339}, "sites": [["Mg", "8a", 0.125, 0.125, 0.125], ["Ga", "16d", 0.5, 0.5, 0.5], ["O", "32e", 0.2613, 0.2613, 0.2613]], "relaxed_in": "r²SCAN", "starting_structure": "a calculated one from the Open Quantum Materials Database"}, "values": {"electronic_permittivity": 3.32, "refractive_index": 1.82, "principal_refractive_indices": [1.821, 1.821, 1.821], "birefringence": 0.0, "reflectance_below_the_gap": 0.085, "electronic_polarisability_Å3_per_formula_unit": 7.54, "electronic_permittivity_tensor": [[3.32, 0, 0], [0, 3.32, 0], [0, 0, 3.32]], "born_charges_e": [{"site": "Mg", "mean": 2.11}, {"site": "Ga", "mean": 3.02, "tensor": [[3.02, 0.41, 0.41], [0.41, 3.02, 0.41], [0.41, 0.41, 3.02]]}, {"site": "O", "mean": -2.04, "tensor": [[-2.04, 0.01, 0.01], [0.01, -2.04, 0.01], [0.01, 0.01, -2.04]]}]}, "measured": ["Measured: refractive index 1.869 (spinel, single crystal, at 800 nm, ellipsometry).", "Measured: refractive index 2 (spinel, single crystal, at 300 nm, ellipsometry)."], "ground_state": {"method": "r²SCAN", "program": "dft", "energy_above_hull_meV_per_atom": 20, "magnetic_order": "none"}, "notes_on_the_results": {"notes": ["The remaining notes are on the crystal's structure and ground state.", "The crystal lies 20 meV per atom above another structure of this formula, one from OQMD in space group P4_122."]}, "run_times": {"this_property": ["HSE06 single point (14 atoms, 16 k-points): 8 s on 16 vCPUs (AMD EPYC).", "HSE06 DFPT permittivity and Born charges with their ground state (14 atoms, 16 k-points, 32-point k-mesh for the field's response in a reduced basis, 600-point k-mesh for the sum of the electric susceptibility, 2×2×2 k-mesh for the exact exchange in that response): 6.4 min on 16 vCPUs (AMD EPYC).", "Together these used 1.7 vCPU-hours."]}}